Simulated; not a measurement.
{"formula": "CeYCl3", "space_group": "C2/m", "property": "refractive index and optical absorption", "method": {"name": "r²SCAN+U by independent particles, moved to HSE06's gap, without excitons, local fields, phonons or spin–orbit coupling", "program": "dft", "known_error": "We have no test on magnets, and in our tests on 54 other crystals with direct gaps over 1.2 eV, it missed the refractive index measured below the gap by 3% on average."}, "notes": ["In a magnet one shift for all transitions is crude, and those within an ion's own shell, which colour many such crystals, are missing. r²SCAN+U misplaces the f levels of Ce, so the transitions from or to them are unreliable.", "Spin–orbit coupling, which is left out, splits a partly filled f shell, and may change the gap and this spectrum markedly.", "The onsets share the error of HSE06's gap. We have no test on such magnets, and in our tests on 44 magnetic insulators of 3d metals HSE06 missed the measured gap by 0.7 eV on average.", "The remaining notes are on the crystal's structure and ground state.", "In our tests on UO₂, CeO₂ and CeF₃, the gap in r²SCAN+U was about 1 to 3 eV too narrow (against the measured gaps in Chen and Kaltsoyannis, J. Phys. Chem. C 126, 11426, 2022; Lukens et al., Chemical Science, 2023; and Itoh et al., Journal of Luminescence, 2009).", "r²SCAN+U can choose the wrong magnetic order, or give one to a crystal that really has none."], "values": {"refractive_index_at_long_wavelengths": 2.75, "electronic_permittivity": 7.54, "refractive_index_at_589_nm": 2.04, "refractive_index_at_589_nm_by_polarisation": {"nearly perpendicular to the ac plane": 1.94, "at 6° from a": 1.77, "nearly perpendicular to the ab plane": 2.43}, "birefringence_at_long_wavelengths": 0.432, "birefringence_at_589_nm": 0.66, "abbe_number": null, "onset_of_direct_absorption_at_1_per_μm_eV": 1.19, "onset_above_band_gap_eV": 0.09, "onset_of_direct_absorption_at_10_per_μm_eV": 1.27, "direct_absorption_at_589_nm_per_μm": 37, "efficiency_of_an_ideal_solar_cell_0.5_μm_thick_by_direct_absorption_percent": 30.5}, "structure": {"cell": {"a": 15.338, "b": 3.955, "c": 10.522, "beta": 117.01}, "sites": [["Ce", "4i", 0.1379, 0, 0.2941], ["Y", "4i", 0.4092, 0, 0.0482], ["Cl", "4i", 0.0579, 0, 0.7516], ["Cl", "4i", 0.2271, 0, 0.1108], ["Cl", "4i", 0.3469, 0, 0.4899]], "relaxed_in": "r²SCAN+U (U = 1 eV on Ce)", "starting_structure": "a calculated one from the Alexandria database"}, "ground_state": {"method": "r²SCAN+U", "program": "dft", "energy_above_hull_meV_per_atom": 24, "magnetic_order": "antiferromagnetic"}, "notes_on_the_results": {"notes": ["Every transition is moved up by 0.49 eV, which makes the least direct gap 1.16 eV, as in HSE06. The band gap in HSE06 is 1.11 eV, and without phonons nothing is absorbed between the two.", "The transition across r²SCAN+U's least direct gap is forbidden or nearly so: its Kane energy 2|p|²/m is under 0.01 eV. No transition at that point up to 3.0 eV higher has a mean Kane energy of 1 eV.", "The polarisations' onsets lie close together: their spread, from where one reaches 1 per μm to where all do, is 0.05 eV.", "Up to 8 eV, the mean ε₂, smoothed by 0.1 eV, has peaks of 8.5 at 1.9 eV, 5.3 at 2.7 eV and 3.1 at 5.1 eV.", "Light of 589 nm lies above the direct gap, so the index there is the real part of a complex one, which we haven't tested and which can change fast with the wavelength. The mean index doesn't rise from 656 nm to 486, where it is 3.30 and 2.26, so it has no Abbe number.", "Sunlight (AM1.5G) offers 44.1 mA/cm² above the band gap of 1.11 eV, of which a film 500 nm thick on a mirror, with no reflection at its front, absorbs 40.7. With only the radiative loss of a perfect absorber with that gap, a film's efficiency would be 30.5%."]}, "run_times": {"this_property": ["HSE06 single point with band energies, 2 runs (20 atoms, 18 k-points, bands at 8 k-points, spin-polarised): 29 to 51 min each on 32 vCPUs (Intel Xeon).", "PBEsol+U single point, with its SCF unconverged, 2 runs (20 atoms, 8 k-points, spin-polarised): 13 to 24 min each on 4 vCPUs (Intel Xeon).", "PBEsol+U single point (20 atoms, 8 k-points, spin-polarised): 3.7 min on 16 vCPUs (Intel Xeon).", "PBEsol+U single point (20 atoms, 8 k-points, spin-polarised): 50 s on 4 vCPUs (Intel Xeon).", "PBEsol+U search for the lowest filling of the orbitals (20 atoms, 8 k-points, spin-polarised, light settings): 1.9 min on 4 vCPUs (Intel Xeon).", "r²SCAN+U single point with independent-particle optics, 2 runs (20 atoms, 72 k-points, spin-polarised): 3.3 min (1 k-point for the optics, 100 empty bands) and 86 min (169 empty bands, k·p interpolation between the k-points) on 16 vCPUs (Intel Xeon).", "Together these used 70 vCPU-hours."]}}